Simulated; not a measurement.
{"film": "amorphous In–Ga–Zn oxide (In:Ga:Zn = 1:1:2)", "defect": "one H in an oxygen vacancy", "method": "Plane-wave PAW DFT in VASP 6.6.1, with the potentials In_d, Ga_d_GW, Zn, O and H, at 450 eV, in a periodic amorphous cell of about 72 metal atoms, made self-consistent at the one k-point (¼, ¼, ¼). Each run begins with a rough one in PBEsol, which in a charged cell gives a BRMIX warning, as it starts from neutral atoms. Every run is a single point at a structure that r²SCAN relaxed in our DFT code, in a cell that a learned potential had quenched. A defect's structure is a minimum from a search about one site. It needn't be the lowest there, nor its charge the stable one. The cell has one defect for about 100 O, and a uniform background cancels any charge. Its O are matched to the perfect film's by the least movement, which also names any vacant site, and a distance from the defect is from the nearest of that site and its H. r²SCAN and LAK are meta-GGAs, and HSE06 is a screened hybrid. A quadrupole coupling, as NMR sees it, is C_Q = eQV_zz/h, where V_zz is the largest principal value in size of the electric field gradient at the nucleus, with the atoms at rest and no spin. η is that tensor's asymmetry, from 0 to 1, and near 1 the sign of C_Q means little. Q is 2.85783 for ²H, −25.58 for ¹⁷O, 772 for ¹¹⁵In, 107 for ⁷¹Ga and 122 for ⁶⁷Zn, in mb (Pyykkö, Mol. Phys. 116, 1328, 2018), the last good to 8%. The cores are frozen, so their polarisation is left out. The atoms described are any H, any hydroxyl's O, the nearest metal to any H on metal and, where electrons are trapped, the nearby metal or pair of metals whose spheres gain most s electrons in r²SCAN. Beside an H, those must also match the metals that hold the electrons in our DFT code. If that leaves no O or no metal, the most changed one is added, which is that within 4 Å whose 1s level the defect moves most, up or down. In, Ga and Zn count as bonded to O within 2.65, 2.35 and 2.5 Å, and to H within 2.45, 2.2 and 2.25, and H to O within 1.3.", "film's_making": "The film is modelled by 8 cubic, periodic and stoichiometric cells of 162 atoms, with no surface and no hydrogen of their own. A learned potential cooled each from a melt, at 30 K/ps from 1,900 to 700 K, at no pressure. Most compositions were cooled more slowly, but those like this one then tend to crystallise. r²SCAN relaxed the cells to zero pressure, though a cube keeps a shear stress of about 1 GPa, and aged them: it put a vacancy (neutral, and +2) or a proton at each O, or a hydride beside each metal atom, relaxed, undid that and relaxed again, and kept any form that was over 0.04 eV lower with no O–O or metal–metal bond. A wider search can still find lower ones. A sputtered or ALD film isn't made so, and its structure may differ.", "known_errors": "Against PySCF's r²SCAN with all electrons in 11 small molecules, the gradients at In, Ga and Zn were on average 10 to 12% too small with the usual potentials, and 2 to 4% with semicore ones, which free the next s and p shells. With either they were about 4% too small at O, and 3% too large at H. In four cells of amorphous InGaZnO₄, semicore potentials raised In's by 10%, Ga's by 9% and Zn's by 4%. No value here is corrected for that. In five defects' cells with the usual potentials, a cutoff of 600 eV or four k-points moved an element's in r²SCAN by under 1% on average. No larger cell was tried, and no second code has repeated a film.", "lab_check": "Against seven measured couplings of Zn, Ga and O in crystalline oxides and hydroxides, r²SCAN's median miss was 20%, which misses our bar of 15%, LAK's 20% and HSE06's 18%. r²SCAN's were 20 to 26% too small at three Ga, 43% at the one Zn, and up to 17% too large at three O. With semicore potentials, which we tried afterwards, its median miss was 18%. We found none at In or H, or in a film.", "series": "Quadrupole couplings: single H atoms in oxygen vacancies in amorphous In–Ga–Zn oxide (In:Ga:Zn = 1:1:2)", "cell": {"name": "cell 6, site 122", "atoms_with_no_defect": "In18 Ga18 Zn36 O90", "side_Å": 12.8, "film's_density_g/cm³": 5.67}, "charge": "+1", "hydrogen_is": "H on metal", "metals_about_the_vacant_site_in_the_perfect_film": "In2Zn2", "atoms_within_4_Å_of_the_defect_or_described_below,_by_their_numbers_in_this_cell,_xyz_in_Å": "the vacant site: -0.01 -0.27 0.02; H 161: 0.00 0.00 0.00; Zn 51: -1.45 0.66 -0.63; In 8: 1.30 1.08 1.05; In 5: -0.83 -1.29 1.91; Zn 37: 1.47 -2.24 -0.03; O 75: 2.57 -0.44 0.10; O 80: -2.47 -0.23 0.92; O 118: 1.14 -0.68 2.51; O 94: -0.47 1.71 2.37; O 87: -2.20 -0.44 -1.99; O 100: -0.03 -3.01 1.18; O 103: -1.45 2.54 -0.81; O 96: 0.81 -2.78 -1.69; In 12: -0.91 -1.99 -2.45; O 128: 1.90 2.96 0.26; O 114: -2.09 -3.07 -0.75; Zn 54: -1.31 3.17 1.17; Zn 68: -3.31 -1.83 0.02; O 98: 0.99 2.41 -2.95", "about_this_form": ["A wider search in r²SCAN has since found a lower form at this site and charge."], "nuclei": [{"nucleus": "²H of atom 161", "is": "an H on metal", "neighbours_(and_how_many_O_each_metal_has)": "Zn at 1.71 Å (3 O), In at 1.99 Å (5 O), In at 2.45 Å (4 O); nearest O at 2.61 and 2.65 Å", "C_Q_MHz": {"r²SCAN": 0.042, "LAK": 0.043, "HSE06": 0.043}, "η": {"r²SCAN": 0.38, "LAK": 0.39, "HSE06": 0.4}}, {"nucleus": "¹⁷O of atom 80", "is": "the most changed O within 4 Å", "neighbours_(and_how_many_O_each_metal_has)": "Ga at 1.91 Å (4 O), Zn at 2.01 Å (4 O), Zn at 2.06 Å (3 O), In at 2.19 Å (4 O)", "from_the_defect_Å": 2.62, "in_the_perfect_film": "Ga at 1.87 Å (4 O), Zn at 1.98 Å (4 O), Zn at 2.04 Å (4 O), In at 2.25 Å (5 O)", "moved_from_there_Å": 0.13, "in_the_perfect_film_in_r²SCAN": {"C_Q_MHz": -2.82, "η": 0.17}, "C_Q_MHz": {"r²SCAN": -3.39, "LAK": -3.29, "HSE06": -3.54}, "η": {"r²SCAN": 0.11, "LAK": 0.11, "HSE06": 0.09}}, {"nucleus": "⁶⁷Zn of atom 51", "is": "the nearest metal to an H on metal", "neighbours": "O at 1.89, 1.90 and 2.06 Å; H at 1.71 Å; nearest metal Zn at 3.08 Å", "from_the_defect_Å": 1.71, "in_the_perfect_film": "O at 1.89, 1.91, 1.96 and 2.04 Å; nearest metal Zn at 3.03 Å", "moved_from_there_Å": 0.14, "in_the_perfect_film_in_r²SCAN": {"C_Q_MHz": 21.9, "η": 0.81}, "C_Q_MHz": {"r²SCAN": 23.4, "LAK": 23.8, "HSE06": 24.3}, "η": {"r²SCAN": 0.93, "LAK": 0.9, "HSE06": 0.94}}], "other_atoms_within_4_Å": {"columns": "the atom (and its neighbours), its distance from the defect in Å, C_Q in MHz in the perfect film in r²SCAN, the same here in r²SCAN, LAK and HSE06, and η here in r²SCAN", "rows": ["In 8 (5 O and 1 H, was 6 O) 1.99 -222 -138 -136 -145 0.94", "In 5 (4 O and 1 H, was 5 O) 2.30 212 -278 -274 -292 0.49", "Zn 37 (4 O) 2.46 -22.8 28.0 28.4 28.3 0.89", "O 75 (In2Zn2) 2.59 2.33 1.62 1.66 1.56 0.36", "O 118 (In4) 2.77 4.44 4.55 4.32 4.78 0.73", "O 94 (In2Zn2) 2.96 -4.01 -3.94 -3.78 -4.12 0.17", "O 87 (In2Zn) 2.97 3.26 3.61 3.35 3.85 0.60", "O 100 (InGaZn2) 2.97 -2.47 -3.17 -2.96 -3.38 0.17", "O 103 (Zn4) 3.04 -2.15 -2.07 -1.99 -2.10 0.89", "O 96 (InZn2, was InZn3) 3.14 3.33 5.72 5.35 5.93 0.34", "In 12 (5 O) 3.14 -138 -187 -186 -199 0.49", "O 128 (In2Zn2) 3.53 -3.45 -3.50 -3.31 -3.71 0.79", "O 114 (In2Zn2) 3.57 -1.97 -1.73 -1.68 -1.73 0.30", "Zn 54 (4 O) 3.62 23.9 24.9 25.4 25.4 0.50", "Zn 68 (4 O) 3.65 -17.1 -17.8 -18.2 -18.6 0.52", "O 98 (GaZn2) 3.94 4.58 4.50 -4.08 4.72 0.94"]}, "run_times": ["r²SCAN ground state, with core levels and field gradients, in VASP, 2 runs (162 atoms): 575 to 662 s each on 16 vCPUs (AMD EPYC).", "LAK ground state, with core levels and field gradients, in VASP (162 atoms): 955 s on 16 vCPUs (AMD EPYC).", "HSE06 ground state, with core levels and field gradients, in VASP (162 atoms): 2,986 s on 16 vCPUs (Intel Xeon)."]}